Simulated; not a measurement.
{"formula": "BaSr2MoN4", "space_group": "Pmn2_1", "property": "refractive index and optical absorption", "method": {"name": "r²SCAN by independent particles, moved to HSE06's gap, without excitons, local fields, phonons or spin–orbit coupling", "program": "dft", "known_error": "In our tests on 54 crystals with direct gaps over 1.2 eV, it missed the refractive index measured below the gap by 3% on average, while Abbe numbers were about a quarter too high, and absorption near the edge was often only half the measured."}, "notes": ["The onsets share the error of HSE06's gap. In our tests on 150 semiconductors to which it gave 1 to 4 eV, HSE06 missed the measured gap by 0.3 eV on average, and was up to about 1 eV too narrow in ionic ones.", "Coordinates of k are in the reciprocal axes of the conventional cell.", "The remaining notes are on the crystal's structure and ground state.", "The gap in r²SCAN is typically 20 to 30% too narrow, by our tests."], "values": {"refractive_index_at_long_wavelengths": 2.3, "electronic_permittivity": 5.27, "refractive_index_at_589_nm": 2.43, "refractive_index_at_589_nm_by_polarisation": {"along a": 2.44, "along b": 2.44, "along c": 2.4}, "birefringence_at_long_wavelengths": 0.037, "birefringence_at_589_nm": 0.047, "abbe_number": 13, "onset_of_direct_absorption_at_1_per_μm_eV": 3.41, "onset_above_band_gap_eV": 0.24, "onset_of_direct_absorption_at_10_per_μm_eV": 3.67, "direct_absorption_at_589_nm_per_μm": 0, "efficiency_of_an_ideal_solar_cell_0.5_μm_thick_by_direct_absorption_percent": 1.9}, "structure": {"cell": {"a": 8.164, "b": 6.76, "c": 5.87}, "sites": [["Ba", "2a", 0, 0.1466, 0], ["Sr", "4b", 0.2439, 0.3244, 0.4931], ["Mo", "2a", 0, 0.8122, 0.4666], ["N", "2a", 0, 0.0862, 0.5237], ["N", "2a", 0, 0.7944, 0.1519], ["N", "4b", 0.1937, 0.6887, 0.5668]], "relaxed_in": "r²SCAN", "starting_structure": "a calculated one from the Alexandria database"}, "ground_state": {"method": "r²SCAN", "program": "dft", "energy_above_hull_meV_per_atom": 80, "magnetic_order": "none"}, "notes_on_the_results": {"notes": ["Every transition is moved up by 0.63 eV, which makes the least direct gap 3.21 eV, as in HSE06. The band gap in HSE06 is 3.17 eV, and without phonons nothing is absorbed between the two.", "The transition across r²SCAN's least direct gap, at a point near k = (0, 0.13, 0), is weak: its Kane energy 2|p|²/m is 0.10 eV, as a mean over polarisations (0.29 along a, 0.00 along b and 0.00 along c). The first transition at that point whose mean Kane energy is 1 eV or more lies 1.14 eV higher.", "Some polarisation reaches 1 per μm at 3.26 eV, and at 3.47 eV all of them do, a spread of 0.21 eV. By axis, it is first reached at 3.26 eV along a, 3.47 eV along b and 3.44 eV along c. In between, the strongest absorption falls back to 1.3 per μm, at 3.36 eV.", "Up to 10 eV, the mean ε₂, smoothed by 0.1 eV, has peaks of 8.1 at 4.7 eV and 7.6 at 6.6 eV.", "Sunlight (AM1.5G) offers 1.1 mA/cm² above the band gap of 3.17 eV, of which a film 500 nm thick on a mirror, with no reflection at its front, absorbs 0.7. With only the radiative loss of a perfect absorber with that gap, a film's efficiency would be 1.9%."]}, "run_times": {"this_property": ["HSE06 single point with band energies (16 atoms, 36 k-points, bands at 7 k-points): 27 s on 16 vCPUs (AMD EPYC).", "r²SCAN single point with independent-particle optics (16 atoms, 48 k-points, 24-point k-mesh for the optics, 167 bands, k·p interpolation between the k-points): 1.7 min on 4 vCPUs (AMD EPYC).", "r²SCAN single point with independent-particle optics (16 atoms, 48 k-points, 1 k-point for the optics, 70 empty bands): 36 s on 4 vCPUs (AMD EPYC).", "Together these used 16 vCPU-minutes."]}}